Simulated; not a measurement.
{"formula": "WFe4Pd", "space_group": "F-43m", "property": "orbital make-up of the electronic states", "method": {"name": "r²SCAN, with Löwdin's projections of the states", "program": "our DFT code", "known_error": "In our tests on 61 crystals, our DFT code and VASP agreed within 0.05 eV on a centre and 1 point on a share nine times in ten, but another choice of orbitals often changes a share by 10 to 60% of itself, and typically moves a centre by 0.1 eV, or by 0.3 for an early metal's d and 0.7 for a metal's p."}, "notes": ["Our DFT code projects the states on free atoms' orbitals, made orthogonal by Löwdin's method, and our own script averages over energy, so counts and shares are approximate.", "A shell's centre is the mean energy of the middle 80% of its filled states, over all its element's atoms, and its marks are the means around their 10% and 90% points. Its count includes its share of the bonds, so a formally empty shell has one too.", "Energies are from the Fermi level, and states are counted down to −12 eV, or −17 for W 5d. A shell may have gaps between its marks, so its centre is a mean and needn't be a level. Weight in a distant band can pull a mark far out, and the centre too.", "Densities of states are of both spins, and are converged to about 5%, except beside narrow peaks and in dips. Those at the Fermi level are averaged over about 0.1 eV, so beside a steep edge they take in its tail.", "The rest of the states lies in shells that aren't named, such as most elements' outer s, or in no orbital, as between the atoms. Most metals' empty p shells aren't projected on, so their neighbours' counts and shares take in part of that weight.", "These states are calculated without spin–orbit coupling, which would split W 5d.", "The remaining notes are on the crystal's structure and ground state.", "r²SCAN puts the magnetic metals Cr, Fe and Co too low in energy beside many of their compounds, so one that has been made can seem unstable, most of all where that element is among its competing phases.", "The magnetic orders were compared without spin–orbit coupling, which is strong on W, and can change which is lowest.", "r²SCAN can give a metal moments that are too large, or that the real one lacks, and can choose the wrong order."], "values": {"filled_shells": {"W 5d": {"electrons_per_atom": 5.0, "centre_eV": -2.84, "lower_mark_eV": -5.2, "upper_mark_eV": -0.6}, "Fe 3d": {"electrons_per_atom": 6.8, "centre_eV": -2.67, "lower_mark_eV": -4.9, "upper_mark_eV": -0.8}, "Pd 4d": {"electrons_per_atom": 9.2, "centre_eV": -3.63, "lower_mark_eV": -5.3, "upper_mark_eV": -1.5}}, "states_at_the_fermi_level_per_eV_per_atom": 0.69, "mean_states_per_eV_per_atom_in_ranges_from_the_fermi_level": {"−1.5 to 0 eV": 1.02, "−0.3 to 0 eV": 0.73, "0 to 0.3 eV": 0.75, "0 to 1.5 eV": 0.8}, "shares_at_the_fermi_level_percent": {"Fe 3d": 65, "W 5d": 17, "Pd 4d": 6, "the rest": 12}, "states_at_the_fermi_level_per_eV_per_atom_of_its_element": {"W 5d": 0.71, "Fe 3d": 0.68, "Pd 4d": 0.25}}, "structure": {"cell": {"a": 6.727}, "sites": [["W", "4a", 0, 0, 0], ["Fe", "16e", 0.6259, 0.6259, 0.6259], ["Pd", "4c", 0.25, 0.25, 0.25]], "relaxed_in": "r²SCAN", "starting_structure": "a calculated one from the Alexandria database"}, "ground_state": {"method": "r²SCAN", "program": "our DFT code", "energy_above_hull_meV_per_atom": 158, "magnetic_order": "ferrimagnetic"}, "notes_on_the_results": {"notes": ["Within 1.5 eV of the Fermi level the density of states, per eV and atom and averaged over about 0.1 eV, is highest (1.80) at the lower end of that range. Within 1.5 eV of the Fermi level it is lowest (0.37) at +0.50 eV."]}, "run_times": {"this_property": ["Our DFT code, r²SCAN single point with density of states (6 atoms, 9×9×9 k-mesh, 17×17×17 k-mesh for the density of states, spin-polarised): 79 s on 4 vCPUs (AMD EPYC)."]}}